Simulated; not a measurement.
{"formula": "Fe3Rh13", "space_group": "Amm2", "property": "orbital make-up of the electronic states", "method": {"name": "r²SCAN, with Löwdin's projections of the states", "program": "our DFT code", "known_error": "In our tests on 61 crystals, our DFT code and VASP agreed within 0.05 eV on a centre and 1 point on a share nine times in ten, but another choice of orbitals often changes a share by 10 to 60% of itself, and typically moves a centre by 0.1 eV, or by 0.3 for an early metal's d and 0.7 for a metal's p."}, "notes": ["Our DFT code projects the states on free atoms' orbitals, made orthogonal by Löwdin's method, and our own script averages over energy, so counts and shares are approximate.", "A shell's centre is the mean energy of the middle 80% of its filled states, over all its element's atoms, and its marks are the means around their 10% and 90% points. Its count includes its share of the bonds, so a formally empty shell has one too.", "Energies are from the Fermi level, and states are counted down to −12 eV. A shell may have gaps between its marks, so its centre is a mean and needn't be a level. Weight in a distant band can pull a mark far out, and the centre too.", "Densities of states are of both spins, and are converged to about 5%, except beside narrow peaks and in dips. Those at the Fermi level are averaged over about 0.1 eV, so beside a steep edge they take in its tail.", "The rest of the states lies in shells that aren't named, such as most elements' outer s, or in no orbital, as between the atoms. Most metals' empty p shells aren't projected on, so their neighbours' counts and shares take in part of that weight.", "The remaining notes are on the crystal's structure and ground state.", "r²SCAN puts the magnetic metals Cr, Fe and Co too low in energy beside many of their compounds, so one that has been made can seem unstable, most of all where that element is among its competing phases.", "r²SCAN can give a metal moments that are too large, or that the real one lacks, and can choose the wrong order."], "structure": {"cell": {"a": 7.581, "b": 7.495, "c": 7.622}, "sites": [["Fe", "2a", 0, 0, 0], ["Fe", "4c", 0.2535, 0, 0.2624], ["Rh", "2a", 0, 0, 0.5104], ["Rh", "2b", 0.5, 0, 0.0064], ["Rh", "2b", 0.5, 0, 0.5066], ["Rh", "4c", 0.2477, 0, 0.7592], ["Rh", "4d", 0, 0.2417, 0.255], ["Rh", "4e", 0.5, 0.2477, 0.2585], ["Rh", "8f", 0.2488, 0.2468, 0.0095]], "relaxed_in": "r²SCAN", "starting_structure": "a calculated one from the Alexandria database"}, "values": {"filled_shells": {"Fe 3d": {"electrons_per_atom": 6.4, "centre_eV": -3.65, "lower_mark_eV": -5.5, "upper_mark_eV": -1.1}, "Rh 4d": {"electrons_per_atom": 8.2, "centre_eV": -3.01, "lower_mark_eV": -5.4, "upper_mark_eV": -0.7}}, "states_at_the_fermi_level_per_eV_per_atom": 1.03, "mean_states_per_eV_per_atom_in_ranges_from_the_fermi_level": {"−1.5 to 0 eV": 1.25, "−0.3 to 0 eV": 1.07, "0 to 0.3 eV": 1.04, "0 to 1.5 eV": 1.11}, "shares_at_the_fermi_level_percent": {"Rh 4d": 82, "Fe 3d": 10, "the rest": 7}, "states_at_the_fermi_level_per_eV_per_atom_of_its_element": {"Fe 3d": 0.56, "Rh 4d": 1.05}}, "ground_state": {"method": "r²SCAN", "program": "our DFT code", "energy_above_hull_meV_per_atom": 32, "magnetic_order": "antiferromagnetic"}, "notes_on_the_results": {"notes": ["Within 1.5 eV of the Fermi level the density of states, per eV and atom and averaged over about 0.1 eV, is highest (1.45) at −1.30 eV. Within 1.5 eV of the Fermi level it is lowest (0.79) at the upper end of that range."]}, "run_times": {"this_property": ["Our DFT code, r²SCAN single point with density of states (32 atoms, 5×5×5 k-mesh, 9×9×9 k-mesh for the density of states, spin-polarised): 16 min on 16 vCPUs (Intel Xeon)."]}}